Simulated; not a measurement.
{"material": "amorphous SiO₂/largely crystalline HfO₂ with an oxide layer of 50% Ca and 50% Po", "family": "dipole layers between amorphous silica and largely crystalline hafnia", "design": {"dopant": "Ca", "codopant": "Po", "share": 50}, "added_cations_1e14_per_cm2": {"Ca": 3.63, "Po": 3.63}, "method": "Learned potentials made this structure. NEP89 quenched the two films, and PET-MAD relaxed them, and then, with every mass set to 25 u, melted the middle of the stack at 5000 K, held it at 3200 K for 4.5 ps, cooled it to 1400 K in 9 ps and then to 100 K, and relaxed it. r²SCAN at 500 eV (PAW, Γ point, dipole correction) then relaxed it for up to 12 steps, towards 0.12 eV/Å. Atoms tagged 0 stayed where the potentials put them, and those tagged 2 moved as one body. The undoped stacks' and crystalline oxides' values were calculated beforehand in the DFT code, with the same PAW files. A threshold shift is the vacuum step of a blank, which is the same stack with a layer of HfO₂, less this stack's.", "check_against_measurements": "This method missed its check: for six elements, differences between mean shifts were 0.32 V off, where 0.25 was allowed and predicting no change gives 0.44. That supports a large change's direction, and not its size. The other quantities are unchecked. No measured shift was compared for Ca. No measured shift was compared for Po.", "limits": "There is no silicon channel, gate metal or fixed charge, and the layer was put at the interface by hand. The potentials have no explicit long-range electrostatics. PET-MAD's energies favour large dipoles more than r²SCAN's do, so it probably exaggerates differences between layers. The slab's free faces can set its gap. The melt's height is fixed by an assumed volume for each oxide, which the added thickness mostly repeats.", "note": "This is one small glass. Its step scatters from glass to glass by 0.6 to 1.2 V, depending on the layer, so only the mean of many is a prediction. A state's shares are as the DFT code divides it among the atoms, and another division would give other shares.", "zero_of_the_shifts": "The blank only adds HfO₂ to HfO₂, which should shift nothing, yet its vacuum step lies 0.26 ± 0.05 V from that of the stack with no layer, for an unknown cause. So the zero of these shifts is unsure by about that much, and those from the blank were mostly more negative than the measured ones.", "threshold_shift_of_all_cells_V": {"mean": -0.968, "standard_error": 0.074, "cells": 127, "mean_from_the_stack_with_no_layer": -0.707}, "r2SCAN": {"vacuum_step_hafnia_less_silica_eV": -1.592, "slab_gap_eV": 2.834, "highest_filled_state_shares": {"O": 0.96, "Si": 0.0, "Hf": 0.04, "Ca": 0.0, "Po": 0.0}, "lowest_empty_state_shares": {"O": 0.49, "Si": 0.02, "Hf": 0.04, "Ca": 0.01, "Po": 0.44}, "threshold_shift_V": 0.502, "largest_force_left_eV_per_angstrom": 0.08, "dopants": {"Ca": {"effective_coordination_number": 4.99, "oxygen_bond_angstrom": 2.329, "share_of_its_oxygens_on_Si": 0.35, "share_of_its_oxygens_on_Hf": 0.8}, "Po": {"effective_coordination_number": 3.49, "oxygen_bond_angstrom": 2.063, "share_of_its_oxygens_on_Si": 0.47, "share_of_its_oxygens_on_Hf": 0.53}}, "Si_O_Si_bridges": 41, "oxygens_on_one_Si": 14, "O_O_bonds": 0}, "structure_from_the_learned_potentials": {"cell_angstrom": [10.5, 10.5, 29.0], "elements": "O O O Si O O Si Si O O O O O O Si O O Si Si O O O Si O O Si Si Si Si O O O Si Si O O O O O O O O O Si O Si O O O O O O Si Si Si O Si O Si O Si O O Si O Si Si O O O O O O O Hf Hf O O O Hf O O O Hf O Hf Hf O O O O Hf O Hf O O Hf O Hf O Hf O O Hf O Hf O O O O O O Hf O O O O Hf Hf Hf O O O O O Hf O Hf O O O Hf Hf Hf O O Hf O Hf O O O O O Ca O O O Po O Po O Po O O Ca O Ca Ca Po O O O O", "tags": "01010100010011000111100111110000001010000111001100110011100000001111001121211112211112222111111121111222212212222111221122211112121121122122112111111111111111111111", "positions_angstrom": [[1.491, 1.993, 8.766], [2.426, 4.028, 10.285], [9.067, 2.102, 5.261], [2.877, 8.61, 11.863], [9.126, 8.83, 7.418], [0.954, 4.75, 12.451], [10.117, 4.784, 8.142], [3.852, 3.66, 6.43], [1.049, 8.034, 7.485], [5.382, 8.539, 9.886], [8.272, 7.332, 5.418], [5.706, 0.946, 7.988], [7.175, 2.064, 9.82], [0.277, 10.271, 8.563], [5.2, 6.271, 7.044], [8.322, 10.027, 5.223], [3.523, 3.583, 7.99], [0.446, 1.021, 9.508], [2.316, 4.021, 11.882], [0.296, 0.344, 13.829], [8.583, 1.013, 12.047], [2.605, 4.09, 5.517], [10.39, 8.672, 8.421], [0.896, 0.437, 10.995], [10.167, 8.113, 9.906], [8.412, 2.138, 10.858], [4.183, 7.288, 14.394], [7.756, 4.368, 12.953], [1.323, 4.971, 5.892], [8.034, 4.657, 5.614], [4.728, 7.453, 6.038], [4.507, 6.543, 8.492], [7.152, 0.854, 8.739], [3.943, 8.838, 6.334], [2.975, 7.953, 10.366], [4.949, 4.838, 6.34], [10.082, 4.803, 9.705], [9.481, 3.463, 7.438], [6.614, 1.457, 5.542], [8.233, 0.871, 7.52], [0.058, 4.29, 5.152], [3.323, 10.183, 11.919], [8.081, 5.354, 16.822], [4.07, 7.964, 9.154], [1.112, 4.947, 7.52], [1.286, 8.006, 5.872], [9.695, 1.962, 9.911], [3.754, 1.802, 10.221], [4.82, 10.1, 5.907], [6.773, 6.34, 7.305], [2.06, 2.53, 12.526], [7.466, 10.011, 9.589], [9.26, 3.594, 5.821], [5.319, 1.043, 6.397], [2.827, 2.827, 9.258], [8.684, 3.898, 14.188], [4.264, 0.957, 11.529], [9.29, 6.03, 7.503], [9.034, 8.709, 5.794], [0.013, 8.662, 5.144], [8.076, 6.075, 6.421], [2.578, 8.879, 5.484], [1.52, 6.485, 5.395], [8.101, 0.973, 5.897], [7.189, 8.537, 11.812], [4.651, 3.501, 13.416], [6.446, 9.411, 10.695], [1.349, 8.422, 12.384], [3.565, 8.89, 7.913], [4.25, 2.17, 6.001], [2.598, 2.859, 17.026], [8.259, 3.551, 11.634], [6.789, 5.422, 23.149], [6.246, 0.652, 15.976], [4.077, 5.659, 23.249], [0.051, 0.109, 15.999], [4.181, 3.555, 14.976], [7.838, 9.489, 14.287], [0.852, 3.441, 15.098], [4.194, 1.756, 23.289], [8.101, 0.307, 23.291], [5.711, 0.227, 11.343], [4.4, 3.809, 19.81], [4.242, 9.701, 19.66], [8.918, 1.364, 15.396], [6.859, 7.349, 22.463], [1.295, 3.615, 21.68], [5.156, 7.372, 23.682], [10.375, 3.539, 23.268], [7.228, 4.005, 20.079], [0.253, 10.254, 19.871], [0.968, 5.464, 19.019], [3.297, 6.154, 15.124], [9.473, 6.913, 16.57], [8.244, 1.324, 20.913], [5.947, 5.803, 18.388], [9.452, 9.13, 23.084], [5.767, 6.834, 14.467], [4.186, 5.797, 19.421], [5.998, 0.143, 19.72], [9.598, 1.376, 19.256], [7.918, 8.107, 23.856], [8.204, 6.232, 21.318], [9.067, 5.159, 22.843], [5.584, 2.006, 21.856], [3.314, 2.532, 18.897], [2.608, 2.166, 22.207], [4.788, 5.446, 21.434], [8.074, 2.334, 18.108], [2.223, 5.072, 22.686], [2.872, 0.048, 23.448], [8.376, 9.063, 21.374], [6.279, 3.928, 21.701], [3.828, 7.739, 12.882], [3.076, 9.248, 21.211], [9.69, 4.57, 18.731], [10.15, 6.819, 23.329], [4.067, 8.986, 22.918], [2.348, 4.552, 16.046], [6.705, 0.998, 17.958], [4.524, 3.706, 23.763], [5.385, 0.067, 23.409], [7.912, 3.346, 22.747], [0.624, 5.711, 16.784], [2.405, 6.17, 20.358], [7.909, 5.487, 18.996], [4.038, 7.876, 18.816], [9.279, 1.851, 22.626], [0.083, 1.429, 17.468], [0.1, 0.401, 23.236], [8.512, 7.422, 18.352], [7.404, 7.601, 13.576], [6.721, 0.166, 21.783], [9.43, 8.761, 19.621], [5.03, 2.056, 17.862], [2.77, 7.399, 23.144], [1.581, 0.27, 21.715], [10.314, 8.794, 16.722], [1.187, 6.877, 21.937], [5.692, 8.82, 21.516], [0.196, 1.924, 21.098], [0.021, 5.172, 21.27], [0.729, 8.846, 22.052], [2.032, 10.332, 15.932], [5.948, 5.142, 16.247], [3.919, 10.152, 17.663], [7.926, 5.919, 12.528], [2.89, 5.348, 17.876], [2.81, 8.646, 16.929], [3.745, 4.505, 12.51], [7.339, 0.91, 14.242], [4.124, 8.622, 15.355], [0.137, 2.84, 13.324], [4.606, 1.947, 12.838], [0.293, 7.292, 19.716], [10.062, 6.259, 11.158], [8.937, 7.158, 14.716], [3.916, 1.312, 15.935], [9.412, 3.441, 16.594], [10.233, 9.766, 12.15], [2.971, 0.838, 19.924], [6.21, 3.996, 13.381], [1.632, 3.599, 19.657], [8.462, 10.292, 18.578]]}, "structure_after_r2SCAN": {"cell_angstrom": [10.5, 10.5, 29.0], "elements": "O O O Si O O Si Si O O O O O O Si O O Si Si O O O Si O O Si Si Si Si O O O Si Si O O O O O O O O O Si O Si O O O O O O Si Si Si O Si O Si O Si O O Si O Si Si O O O O O O O Hf Hf O O O Hf O O O Hf O Hf Hf O O O O Hf O Hf O O Hf O Hf O Hf O O Hf O Hf O O O O O O Hf O O O O Hf Hf Hf O O O O O Hf O Hf O O O Hf Hf Hf O O Hf O Hf O O O O O Ca O O O Po O Po O Po O O Ca O Ca Ca Po O O O O", "tags": "01010100010011000111100111110000001010000111001100110011100000001111001121211112211112222111111121111222212212222111221122211112121121122122112111111111111111111111", "positions_angstrom": [[1.491, 1.993, 8.766], [2.377, 4.055, 10.217], [9.067, 2.102, 5.261], [2.859, 8.665, 11.808], [9.126, 8.83, 7.418], [0.932, 4.839, 12.374], [10.117, 4.784, 8.142], [3.852, 3.66, 6.43], [1.049, 8.034, 7.485], [5.353, 8.535, 9.907], [8.272, 7.332, 5.418], [5.706, 0.946, 7.988], [7.143, 2.076, 9.797], [0.279, 10.272, 8.535], [5.2, 6.271, 7.044], [8.322, 10.027, 5.223], [3.523, 3.583, 7.99], [0.423, 1.032, 9.462], [2.27, 4.084, 11.81], [0.236, 0.473, 13.712], [8.585, 1.052, 11.975], [2.605, 4.09, 5.517], [10.39, 8.672, 8.421], [0.86, 0.481, 10.961], [10.163, 8.151, 9.919], [8.405, 2.17, 10.791], [4.174, 7.376, 14.294], [7.723, 4.427, 12.838], [1.323, 4.971, 5.892], [8.034, 4.657, 5.614], [4.728, 7.453, 6.038], [4.507, 6.543, 8.492], [7.152, 0.854, 8.739], [3.943, 8.838, 6.334], [2.921, 7.985, 10.323], [4.949, 4.838, 6.34], [10.068, 4.79, 9.703], [9.481, 3.463, 7.438], [6.614, 1.457, 5.542], [8.233, 0.871, 7.52], [0.058, 4.29, 5.152], [3.289, 10.239, 11.854], [7.959, 5.544, 16.577], [4.053, 7.961, 9.147], [1.112, 4.947, 7.52], [1.286, 8.006, 5.872], [9.669, 1.978, 9.828], [3.767, 1.838, 10.177], [4.82, 10.1, 5.907], [6.773, 6.34, 7.305], [2.018, 2.597, 12.46], [7.457, 10.008, 9.57], [9.26, 3.594, 5.821], [5.319, 1.043, 6.397], [2.811, 2.842, 9.236], [8.689, 3.991, 14.045], [4.254, 0.992, 11.478], [9.29, 6.03, 7.503], [9.034, 8.709, 5.794], [0.013, 8.662, 5.144], [8.076, 6.075, 6.421], [2.578, 8.879, 5.484], [1.52, 6.485, 5.395], [8.101, 0.973, 5.897], [7.25, 8.594, 11.761], [4.623, 3.573, 13.292], [6.43, 9.426, 10.671], [1.35, 8.508, 12.393], [3.565, 8.89, 7.913], [4.25, 2.17, 6.001], [2.502, 2.99, 16.812], [8.249, 3.59, 11.544], [6.649, 5.607, 22.901], [6.128, 0.797, 15.779], [3.937, 5.844, 23.001], [-0.052, 0.246, 15.892], [4.132, 3.666, 14.831], [7.735, 9.54, 14.246], [0.776, 3.488, 14.94], [4.053, 1.942, 23.041], [7.961, 0.493, 23.043], [5.699, 0.237, 11.334], [4.306, 3.97, 19.602], [4.128, 9.858, 19.448], [8.824, 1.461, 15.204], [6.718, 7.535, 22.215], [1.154, 3.8, 21.432], [5.015, 7.557, 23.434], [10.234, 3.725, 23.02], [7.12, 4.171, 19.846], [0.134, 10.444, 19.632], [0.85, 5.632, 18.781], [3.241, 6.245, 14.944], [9.385, 7.038, 16.4], [8.106, 1.509, 20.664], [5.835, 5.979, 18.194], [9.311, 9.315, 22.836], [5.747, 6.903, 14.405], [4.062, 5.962, 19.204], [5.878, 0.32, 19.48], [9.478, 1.566, 19.042], [7.777, 8.293, 23.608], [8.064, 6.417, 21.07], [8.927, 5.344, 22.595], [5.444, 2.191, 21.608], [3.212, 2.705, 18.68], [2.467, 2.351, 21.959], [4.647, 5.631, 21.186], [7.966, 2.52, 17.859], [2.082, 5.257, 22.438], [2.731, 0.234, 23.2], [8.236, 9.248, 21.126], [6.139, 4.113, 21.453], [3.874, 7.81, 12.764], [2.924, 9.416, 20.966], [9.551, 4.795, 18.479], [10.01, 7.004, 23.081], [3.926, 9.171, 22.67], [2.249, 4.673, 15.849], [6.587, 1.192, 17.753], [4.384, 3.892, 23.516], [5.245, 0.252, 23.161], [7.772, 3.531, 22.499], [0.531, 5.834, 16.555], [2.272, 6.341, 20.115], [7.781, 5.694, 18.826], [3.902, 8.041, 18.57], [9.138, 2.036, 22.378], [0.005, 1.625, 17.282], [-0.041, 0.587, 22.988], [8.35, 7.617, 18.127], [7.385, 7.648, 13.503], [6.581, 0.351, 21.535], [9.31, 8.95, 19.361], [4.939, 2.284, 17.612], [2.63, 7.585, 22.896], [1.44, 0.455, 21.467], [10.24, 8.931, 16.635], [1.046, 7.062, 21.689], [5.551, 9.006, 21.268], [0.057, 2.118, 20.85], [-0.119, 5.356, 21.003], [0.588, 9.031, 21.804], [1.92, 10.452, 15.736], [5.812, 5.157, 16.134], [3.8, 10.324, 17.458], [7.854, 5.973, 12.413], [2.804, 5.486, 17.648], [2.714, 8.81, 16.74], [3.734, 4.559, 12.366], [7.257, 0.942, 14.097], [4.061, 8.719, 15.224], [0.085, 2.88, 13.202], [4.577, 1.998, 12.771], [0.169, 7.476, 19.424], [10.007, 6.282, 11.13], [9.03, 7.303, 14.493], [3.808, 1.44, 15.734], [9.31, 3.614, 16.375], [10.236, 9.81, 12.104], [2.888, 1.012, 19.694], [6.192, 4.023, 13.267], [1.517, 3.77, 19.408], [8.355, 10.485, 18.319]]}, "run_times": ["melt and quench of 2 cells with the learned potential PET-MAD, 64 runs (164 atoms): 1,978 to 8,835 s each on 4 vCPUs (AMD EPYC, Intel Xeon).", "r²SCAN relaxation, 127 runs (164 atoms): 495 to 2,556 s each on 16 vCPUs (AMD EPYC, Intel Xeon).", "HSE06 single point, 4 runs (164 atoms): 1,406 to 2,789 s each on 16 vCPUs (Intel Xeon)."]}